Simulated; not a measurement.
{"formula": "CsCrP2O2Se5", "space_group": "P1", "property": "band gap", "method": {"name": "HSE06, without phonons or spin–orbit coupling", "program": "dft", "known_error": "In our tests on 44 magnetic insulators of 3d metals, HSE06 missed the measured gap, mostly an edge of absorption, by 0.7 eV on average, and was usually too wide."}, "notes": ["Whether the gap is direct is judged in the zone of the magnetic cell, which is twice as large as the crystal's primitive cell and folds its bands.", "The remaining notes are on the crystal's structure and ground state.", "r²SCAN+rVV10 can choose the wrong magnetic order, or give one to a crystal that really has none."], "caution": "The crystal's structure or ground state is in some doubt; see the notes after the results.", "structure": {"cell": {"a": 5.801, "b": 6.361, "c": 8.053, "alpha": 82.52, "beta": 76.91, "gamma": 70.28}, "sites": [["Cs", "1a", 0, 0, 0], ["Cr", "1a", 0.6732, 0.1942, 0.5546], ["P", "1a", 0.3878, 0.0876, 0.2719], ["P", "1a", 0.8583, 0.5282, 0.6638], ["O", "1a", 0.5852, 0.1206, 0.3594], ["O", "1a", 0.7441, 0.3415, 0.7416], ["Se", "1a", 0.1168, 0.9574, 0.4656], ["Se", "1a", 0.1357, 0.4365, 0.1929], ["Se", "1a", 0.2361, 0.4532, 0.7059], ["Se", "1a", 0.6215, 0.8562, 0.7624], ["Se", "1a", 0.7605, 0.5484, 0.3956]], "relaxed_in": "r²SCAN+rVV10", "starting_structure": "a calculated one from the Open Quantum Materials Database"}, "values": {"band_gap_eV": 1.9, "gap_type": "indirect", "least_direct_gap_eV": 1.95}, "ground_state": {"method": "r²SCAN+rVV10", "program": "dft", "energy_above_hull_meV_per_atom": 196, "band_gap_eV": 1.24, "magnetic_order": "antiferromagnetic", "kind_of_order_is_decided_in_this_method": false}, "notes_on_the_results": {"notes": ["The remaining notes are on the crystal's structure and ground state.", "The crystal's relaxation began in space group C2 with 11 atoms in the primitive cell, and didn't keep that symmetry.", "The magnetic order is undecided, since the orders that were compared may have ended in different structures or states.", "Against the structure on which the magnetic orders were first compared, the lowest one's relaxation strains the crystal by up to 15.5% and shifts atoms by up to 1.10 Å.", "Relaxed from the crystal's structure, a start with parallel spins ends as low or lower, so the magnetic order is in doubt."]}, "run_times": {"this_property": ["HSE06 single point with band energies (22 atoms, 16 k-points, bands at 6 k-points, spin-polarised): 1.8 min on 32 vCPUs (Intel Xeon)."]}}